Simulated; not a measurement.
{"formula": "Sr2Au5Ga3", "space_group": "P-4m2", "property": "relaxed structure and formation energy", "method": {"name": "r²SCAN", "program": "dft", "known_error": "On alloys and other crystals with few anions or none in our tests, it missed measured formation enthalpies by 0.05 eV per atom and volumes by 1.5% on average. Its competing phases and elements may have used any of our builds. Put on one zero, their energies agreed within 0.13 meV per atom in nine of ten, but about one magnetic run in fifty ended in another state."}, "notes": ["A learned potential took the relaxation's first steps, and DFT finished it. No distortion of lower symmetry was looked for, except any that an order of spins or orbitals brings, so the crystal may be unstable against one.", "The values with spin–orbit coupling rest on a further run, with no atom moved. All the others leave it out.", "The hull is built from a list of measured and predicted phases of these elements, in the same method. Most of those were relaxed by a learned potential and then loosely by DFT, which in a few left the potential's cell as it was.", "In our tests the cohesive energies of 22 transition metals missed by 0.4 eV per atom on average, and a compound carries its elements' errors in proportion.", "The states at the Fermi level are averaged over about 0.1 eV.", "A label such as Au1 counts that element's sites, in the structure's order.", "The formation energy is relative to fcc Sr (ferromagnetic in r²SCAN, unlike the real metal; the moments lower that metal by about 8 meV per Sr atom), fcc Au and α-Ga."], "structure": {"cell": {"a": 4.361, "c": 11.432}, "sites": [["Sr", "2g", 0, 0.5, 0.2455], ["Au", "1a", 0, 0, 0], ["Au", "1b", 0.5, 0.5, 0], ["Au", "1c", 0.5, 0.5, 0.5], ["Au", "2g", 0, 0.5, 0.8443], ["Ga", "1d", 0, 0, 0.5], ["Ga", "2g", 0, 0.5, 0.6261]], "relaxed_in": "r²SCAN", "before_relaxation": {"source": "a calculated one from the Alexandria database", "space_group": "P-4m2", "cell": {"a": 4.36, "c": 11.801}, "sites": [["Sr", "2g", 0, 0.5, 0.2466], ["Au", "1a", 0, 0, 0], ["Au", "1b", 0.5, 0.5, 0], ["Au", "1c", 0.5, 0.5, 0.5], ["Au", "2g", 0, 0.5, 0.8426], ["Ga", "1d", 0, 0, 0.5], ["Ga", "2g", 0, 0.5, 0.6278]]}}, "values": {"formation_energy_eV_per_atom": -0.571, "energy_above_hull_meV_per_atom": 61, "cohesive_energy_eV_per_atom": 3.49, "band_gap_eV": 0.0, "states_at_fermi_level_per_eV_per_atom": 0.26, "unenhanced_sommerfeld_coefficient_mJ_per_K2_per_mol_of_atoms": 0.62, "density_g_per_cm3": 10.46, "volume_Å3_per_atom": 21.74, "magnetic_order": "none", "formation_energy_with_spin_orbit_eV_per_atom": -0.572, "band_gap_with_spin_orbit_eV": 0.0, "states_at_fermi_level_with_spin_orbit_per_eV_per_atom": 0.28, "dimensions_of_bonding": 3, "is_polar": false, "nearest_neighbours_Å": {"Au–Ga": 2.49, "Ga–Ga": 2.61, "Au–Au": 2.81, "Sr–Au": 3.25}, "neighbours": {"Sr": "10 Au (4 at 3.25, 4 at 3.55 and 2 at 3.64 Å) and 6 Ga (4 at 3.42 and 2 at 3.64 Å)", "Au1 and Au2": "8 Au at 2.81 to 3.08 Å and 4 Sr at 3.55 Å [cuboctahedron]", "Au3": "8 Ga (4 at 2.61 and 4 at 3.08 Å) and 4 Sr at 3.64 Å [distorted cuboctahedron]", "Au4": "1 Ga at 2.49 Å, 4 Au at 2.81 Å and 4 Sr at 3.25 Å", "Ga1": "4 Ga at 2.61 Å, 4 Au at 3.08 Å and 4 Sr at 3.64 Å [distorted cuboctahedron]", "Ga2": "3 Au (1 at 2.49 and 2 at 2.61 Å), 2 Ga at 2.61 Å and 4 Sr at 3.42 Å"}, "lowest_mixture_of_other_formulas": [{"formula": "Sr2Au6Ga3", "space_group": "R-3c", "share_of_atoms": 0.55, "formation_energy_eV_per_atom": -0.605, "structure_is_from": "the Materials Project"}, {"formula": "SrAu2Ga2", "space_group": "P4/nmm", "share_of_atoms": 0.375, "formation_energy_eV_per_atom": -0.64, "structure_is_from": "the Materials Project"}, {"formula": "SrAu2", "space_group": "Imma", "share_of_atoms": 0.075, "formation_energy_eV_per_atom": -0.793, "structure_is_from": "the Materials Project"}], "energy_above_that_mixture_meV_per_atom": 61}, "notes_on_the_results": {"notes": ["Another structure of this formula, one from Alexandria in space group Ibam, lies 54 meV per atom below the crystal. That structure has a formation energy of −0.625 eV per atom and 21.7 Å³ per atom, and is listed with 20 atoms in its primitive cell. On its own mesh of k-points, that structure's gap is zero in r²SCAN.", "No lower state came from starting with parallel spins."]}, "run_times": {"relaxation_and_ground_state": ["The learned potential PET-MAD, first guess at the structure, which DFT may not use (10 atoms): 12 s on 4 vCPUs (Intel Xeon).", "r²SCAN single point, 5 runs (10 atoms): from 17 s (144 k-points, light settings) to 42 s (384 k-points) on 4 vCPUs (Intel Xeon), summing to 2.2 min.", "r²SCAN relaxation (10 atoms, 196 k-points, 5 steps): 14 s on 16 vCPUs (Intel Xeon).", "r²SCAN single point with band energies (10 atoms, 196 k-points, bands at 121 k-points): 14 s on 16 vCPUs (Intel Xeon).", "r²SCAN single point with density of states (10 atoms, 147 k-points, 1,176-point k-mesh for the density of states): 23 s on 16 vCPUs (Intel Xeon).", "r²SCAN+SOC single point with density of states (10 atoms, 147 k-points, 1,176-point k-mesh for the density of states): 1.7 min on 16 vCPUs (Intel Xeon).", "Together these used 51 vCPU-minutes."]}}